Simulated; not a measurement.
{"formula": "Zn2GeSiN4", "space_group": "P2_1", "property": "point defect", "of": {"defect": "Al on Ge's site"}, "method": {"name": "HSE06 supercell at one k-point, with the atoms held where r²SCAN left them after a search in PBEsol, and corrected for its size", "program": "VASP 6.6.1, with our DFT code for the band gap and the permittivities, and pydefect 0.10.1 for the correction", "known_error": "Only two deep acceptors' levels were checked, which were 0.06 and 0.13 eV deeper than measured; it binds localised holes less deeply than our study in r²SCAN, by up to 2 eV in the widest gaps."}, "notes": ["Charges from +1 to −1 were calculated, in a supercell of 64 atoms whose images lie 9.7 Å apart. There, at one mean-value k-point, away from Γ, VASP relaxed nine defect structures with PBEsol, and then, with r²SCAN, the best at each charge that the defect held. A relaxation stops, often at its first step in the second functional, once it is predicted to gain under 4 meV more in the first or 8 meV in the second, and that gain is counted. One that runs out of steps may have up to 50 meV left. The size correction (after Kumagai and Oba) uses a static permittivity of 9.3 to 10.1 by axis.", "Only the nearest neighbours are listed, so longer bonds may be left out.", "The remaining notes are on the crystal's structure and ground state.", "The gap in r²SCAN is typically 20 to 30% too narrow, by our tests."], "caution": "Some of these results are doubtful; see the notes after them.", "structure": {"cell": {"a": 5.343, "b": 5.098, "c": 6.342, "beta": 90.25}, "sites": [["Zn", "2a", 0.0787, 0, 0.3721], ["Zn", "2a", 0.4106, 0.5009, 0.8788], ["Ge", "2a", 0.4245, 0.503, 0.3704], ["Si", "2a", 0.0742, -0.0011, 0.8786], ["N", "2a", 0.0573, 0.3423, 0.9035], ["N", "2a", 0.091, 0.4007, 0.3482], ["N", "2a", 0.3864, 0.8991, 0.8603], ["N", "2a", 0.4361, 0.8653, 0.3879]], "relaxed_in": "r²SCAN", "starting_structure": "a calculated one from the Materials Project"}, "values": {"host_band_gap_eV": 4.16, "stable_charges": [0, -1], "further_charges_may_be_stable": true, "transition_levels": [{"charges": "0/-1", "above_valence_band_eV": 0.45, "below_conduction_band_eV": 3.71}]}, "ground_state": {"method": "r²SCAN", "program": "our DFT code", "energy_above_hull_meV_per_atom": 6, "magnetic_order": "none"}, "notes_on_the_results": {"notes": ["VASP then ran HSE06 on two of the defect's structures and on the perfect cell, with the atoms held. Those are the states that were stable in r²SCAN or might become so, and the hybrid hasn't tested any other charge. The valence-band top is the perfect cell's highest level, moved by r²SCAN's step from its k-point to the true top, and the gap of 4.2 eV is HSE06's by our DFT code.", "As the Fermi level rises through the gap, the defect's charge goes from 0 to −1. (0/−1) lies 0.45 eV above the valence-band top and 3.71 eV below the conduction-band bottom. No positive state was found to be stable in the gap (but no starting structure put a second hole into the first one's distortion).", "Counting from the valence-band top, the study from r²SCAN's energies, in the same gap, has (0/−1) at 0.59 eV. That study's energy at a charge of 0 isn't plain r²SCAN's, whose self-interaction tends to spread a carrier. The trapped hole's energy is taken from its orbital, as calculated in the same structure without that carrier.", "At a charge of −1, it has 4 N at 1.86 Å, where Ge had 4 N at 1.85 Å. At a charge of 0, with one unpaired electron and 52% of the atoms' spin on one N, it has 4 N at 1.84 to 1.90 Å, where Ge had 4 N at 1.85 Å.", "With self-interaction taken out, the study in r²SCAN traps a hole 0.59 eV from the valence-band top, at a charge of 0. Methods can differ by half an eV or more on such a carrier, even on one structure.", "HSE06 often makes so wide a gap too narrow, by a few tenths of an eV or, in the widest, by over 2 eV, so levels may lie further from one edge or both than is given, and one just inside the true gap may be missed."]}, "run_times": {"this_property": ["Our DFT code, r²SCAN single point (16 atoms, 54 k-points): 17 s on 4 vCPUs (Intel Xeon Platinum 8259CL).", "Our DFT code, HSE06 single point with band energies (16 atoms, 36 k-points, bands at 3 k-points): 67 s on 16 vCPUs (Intel Xeon).", "Our DFT code, r²SCAN single point with band energies (16 atoms, 108 k-points, bands at 4 k-points): 25 s on 4 vCPUs (Intel Xeon 6975P-C).", "Our DFT code, r²SCAN DFPT Γ-point phonons, permittivity and Born charges with their ground state (16 atoms, 54 k-points, further k-points of its own for the field's response): 1.7 min on 4 vCPUs (Intel Xeon 6975P-C).", "pydefect, finite-size charge corrections, 13 runs: 1 to 2 s each on 4 vCPUs, summing to 25 s.", "Its runs, timed or not, include those on the perfect crystal, and the semilocal search for the defect's structures."]}}